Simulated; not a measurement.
{"formula": "La4Rh3Bi8", "space_group": "P-4m2", "property": "Bader charges", "method": {"name": "r²SCAN+rVV10, with Bader's analysis of the density", "program": "our DFT code", "known_error": "In our tests on over 100 crystals, our DFT code's and VASP's mean charges of an element differed by 0.01 e in the median, and by about 0.3 e at most, in perchlorates, where our DFT code's match a calculation with all the electrons."}, "notes": ["Sites are numbered by element in the order of the structure's list, and are given only where an element's atoms differ by 0.05 e or more.", "A Bader charge is not an oxidation state: in a salt it's usually smaller, and in an alloy it also counts how the atoms share the space.", "Our own script averages the atoms' charges, and gives any maximum of the density on a bond between two like atoms of a non-metal or metalloid to those atoms.", "Electrons between the atoms, as in an electride, count as an atom's unless the density has a maximum there.", "The values leave out spin–orbit coupling.", "The remaining notes are on the crystal's structure and ground state.", "The magnetic orders were compared without spin–orbit coupling, which is strong on Rh, and can change which is lowest."], "caution": "The crystal's structure or ground state is in some doubt; see the notes after the results.", "structure": {"cell": {"a": 4.613, "c": 19.88}, "sites": [["La", "2g", 0, 0.5, 0.1186], ["La", "2g", 0, 0.5, 0.6142], ["Rh", "1a", 0, 0, 0], ["Rh", "1b", 0.5, 0.5, 0], ["Rh", "1c", 0.5, 0.5, 0.5], ["Bi", "2e", 0, 0, 0.2517], ["Bi", "2f", 0.5, 0.5, 0.2524], ["Bi", "2g", 0, 0.5, 0.4329], ["Bi", "2g", 0, 0.5, 0.9246]], "relaxed_in": "r²SCAN+rVV10", "starting_structure": "a calculated one from the Alexandria database"}, "values": {"mean_charges_e": {"La": 1.49, "Rh": -0.77, "Bi": -0.46}, "charges_of_unlike_sites_e": {"Rh1": -0.71, "Rh2": -0.71, "Rh3": -0.89, "Bi1": -0.56, "Bi2": -0.53, "Bi3": -0.52, "Bi4": -0.21}, "mean_basin_volumes_Å3": {"La": 23.3, "Rh": 21.0, "Bi": 33.4}}, "ground_state": {"method": "r²SCAN+rVV10", "program": "our DFT code", "energy_above_hull_meV_per_atom": 50, "magnetic_order": "ferromagnetic", "kind_of_order_is_decided_in_this_method": false}, "notes_on_the_results": {"notes": ["The remaining notes are on the crystal's structure and ground state.", "The magnetic order is undecided, since the lowest states are too close to rank with confidence. DFT often gives a metal weak moments that the real one lacks, so this one's may not be real."]}, "run_times": {"this_property": ["Our DFT code, r²SCAN+rVV10 single point with Bader charges (15 atoms, 256 k-points, spin-polarised): 81 s on 16 vCPUs (AMD EPYC)."]}}